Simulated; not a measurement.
{"formula": "SrHo2S4", "space_group": "Pnma", "property": "band gap under pressure", "method": {"name": "r²SCAN, from cells of slightly less and more volume with the shape and atoms relaxed, at 0 K", "program": "our DFT code", "known_error": "In our tests of r²SCAN on nine mostly stiff crystals without moments, the gap's dE/d ln V was on average 1.0 eV from the measured one and its dE/dP 7 meV per GPa, though a soft crystal's error per GPa can be many times that; none of those tests used our PAW files with 4f in the core."}, "notes": ["With 4f held in the core, the band edges are those of the other electrons, and the real crystal may have a 4f level between them.", "The remaining notes are on the crystal's structure and ground state.", "Ho is calculated as trivalent, with its 4f electrons held in the core, so their moment and levels are left out. Its PAW file is pslibrary's, regenerated with an added f projector that was set by agreement with VASP.", "The gap in r²SCAN is usually too narrow, but the 4f levels that are left out, above all Pr's and Tb's, can really lie inside a wide gap, and make the real one narrower still."], "structure": {"cell": {"a": 11.998, "b": 3.967, "c": 14.274}, "sites": [["Sr", "4c", 0.2417, 0.25, 0.1624], ["Ho", "4c", 0.066, 0.25, 0.3896], ["Ho", "4c", 0.0817, 0.25, 0.8996], ["S", "4c", 0.0864, 0.25, 0.5777], ["S", "4c", 0.2936, 0.25, 0.8275], ["S", "4c", 0.3715, 0.25, 0.5275], ["S", "4c", 0.4757, 0.25, 0.2841]], "relaxed_in": "r²SCAN", "starting_structure": "a calculated one from the Materials Project"}, "values": {"gap_slope_with_pressure_meV_per_GPa": -48.3, "gap_slope_with_log_volume_eV": 3.15, "least_direct_gap_slope_with_log_volume_eV": 3.15, "hydrostatic_bulk_modulus_GPa": 65.1}, "ground_state": {"method": "r²SCAN", "program": "our DFT code", "energy_above_hull_meV_per_atom": 0, "band_gap_eV": 2.19, "magnetic_order_without_4f_moments": "none"}, "notes_on_the_results": {"notes": ["With 2% less and more volume (steps of 0.02 in ln V), and the shape and atoms relaxed, the pressure changes by +1.34 and −1.26 GPa, which is a bulk modulus of 65.1 GPa. Each 1% of volume changes a by 0.47%, b by 0.27% and c by 0.27%.", "The r²SCAN gap changes by −65 meV when squeezed and by +61 meV when stretched, so dE/d ln V is 3.15 eV and dE/dP is −48.3 meV per GPa.", "The gap stays direct, so the least direct gap has nearly the same slope."]}, "run_times": {"this_property": ["Our DFT code, r²SCAN relaxation in a fixed cell, 6 runs (28 atoms, 56 k-points): from 24 s (1 step) to 48 s (5 steps) on 16 vCPUs, summing to 3.4 min.", "Our DFT code, r²SCAN single point with band energies, 3 runs (28 atoms): from 11 s (20 k-points, bands at 14 k-points) to 14 s (12 k-points, bands at 27 k-points) on 16 vCPUs, summing to 37 s.", "Together these used 64 vCPU-minutes."]}}